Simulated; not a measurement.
{"formula": "Rb2CeYSe4", "space_group": "P2/m", "property": "relaxed structure and formation energy", "method": {"name": "r²SCAN+rVV10", "program": "dft"}, "notes": ["A learned potential took the relaxation's first steps, and DFT finished it. No distortion of lower symmetry was looked for, except any that an order of spins or orbitals brings, so the crystal may be unstable against one.", "The hull is built from a list of measured and predicted phases of these elements, in the same method. Most of those were relaxed by a learned potential and then loosely by DFT, which in a few left the potential's cell as it was.", "In our tests the cohesive energies of 22 transition metals missed by 0.4 eV per atom on average, and a compound carries its elements' errors in proportion.", "A label such as Rb1 counts that element's sites, in the structure's order.", "The formation energy is relative to bcc Rb, fcc Ce, hcp Y (ferromagnetic in r²SCAN+rVV10, unlike the real metal; the moments lower that metal by about 40 meV per Y atom) and trigonal Se.", "Our list of phases has no other structure of this formula, so none was compared.", "r²SCAN leaves the 4f electron of trivalent Ce at the Fermi level, which can make an insulator a metal. A partly filled 4f shell has several states in r²SCAN, and a calculation can end in one that is up to 0.1 eV per atom above the lowest.", "Its gap is called direct or indirect in the zone of the magnetic cell, which is twice as large as the crystal's primitive cell and folds its bands.", "r²SCAN+rVV10 can choose the wrong magnetic order, or give one to a crystal that really has none.", "The moment on Ce is the spin alone, without the orbital moment, which opposes the spin and is usually larger."], "caution": "Some of these results are doubtful; see the notes after them.", "structure": {"cell": {"a": 7.445, "b": 4.296, "c": 8.269, "beta": 107.42}, "sites": [["Rb", "1a", 0, 0, 0], ["Rb", "1e", 0.5, 0.5, 0], ["Ce", "1f", 0, 0.5, 0.5], ["Y", "1g", 0.5, 0, 0.5], ["Se", "2m", 0.2427, 0, 0.7018], ["Se", "2n", 0.2751, 0.5, 0.3013]], "relaxed_in": "r²SCAN+rVV10", "before_relaxation": {"source": "a calculated one from the Alexandria database", "space_group": "P2/m", "cell": {"a": 7.503, "b": 4.333, "c": 8.373, "beta": 107.34}, "sites": [["Rb", "1a", 0, 0, 0], ["Rb", "1e", 0.5, 0.5, 0], ["Ce", "1f", 0, 0.5, 0.5], ["Y", "1g", 0.5, 0, 0.5], ["Se", "2m", 0.2403, 0, 0.6988], ["Se", "2n", 0.275, 0.5, 0.3036]]}}, "values": {"formation_energy_eV_per_atom": -2.024, "energy_above_hull_meV_per_atom": 6, "cohesive_energy_eV_per_atom": 4.67, "band_gap_eV": 0.93, "gap_is_direct": true, "least_direct_gap_eV": 0.93, "density_g_per_cm3": 4.71, "volume_Å3_per_atom": 31.54, "magnetic_order": "antiferromagnetic", "kind_of_order_is_decided_in_this_method": false, "net_moment_μB_per_formula_unit": 0.0, "dimensions_of_bonding": 3, "is_polar": false, "nearest_neighbours_Å": {"Y–Se": 2.89, "Ce–Se": 2.98, "Rb–Se": 3.39}, "neighbours": {"Rb1": "6 Se (4 at 3.46 and 2 at 3.47 Å) [RbSe₆ octahedron, angles 77 to 103°]", "Rb2": "6 Se (2 at 3.39 and 4 at 3.40 Å) [RbSe₆ octahedron, angles 76 to 104°]", "Ce": "6 Se at 2.98 Å [CeSe₆ octahedron, angles 85 to 95°]", "Y": "6 Se (2 at 2.89 and 4 at 2.91 Å) [YSe₆ octahedron, angles 85 to 95°]", "Se1": "1 Y at 2.89 Å, 2 Ce at 2.98 Å and 3 Rb (2 at 3.40 and 1 at 3.47 Å)", "Se2": "2 Y at 2.91 Å, 1 Ce at 2.98 Å and 3 Rb (1 at 3.39 and 2 at 3.46 Å)"}, "lowest_mixture_of_other_formulas": [{"formula": "RbCeSe2", "space_group": "R-3m", "share_of_atoms": 0.5, "formation_energy_eV_per_atom": -2.017, "structure_is_from": "the Materials Project"}, {"formula": "RbYSe2", "space_group": "R-3m", "share_of_atoms": 0.5, "formation_energy_eV_per_atom": -2.043, "structure_is_by_analogy": true}], "energy_above_that_mixture_meV_per_atom": 6}, "notes_on_the_results": {"notes": ["The lowest orders that were compared lie within 1 meV per magnetic atom of each other, so in this method the crystal would order only below about 10 K, if at all, unless other pairs of spins couple more strongly.", "Through its 6 Se, Ce shares edges with 2 Ce and 4 Y. Through its 6 Se, Y shares edges with 4 Ce and 2 Y. That count leaves out Rb.", "The magnetic order is undecided, since the lowest states are too close to rank with confidence.", "The gap depends on the order: in r²SCAN+rVV10 and on the same k-points, another state, with a net moment of 1.0 μB per formula unit, has a gap that is 0.07 eV narrower.", "Beside the open 4f shell of trivalent Ce, the gap in r²SCAN+rVV10 usually opens at the 4f levels, and one of this size was typically a third of HSE06's in our tests."], "on_the_method": {"known_error": "On compounds with a large volume per atom in our tests, it missed measured formation enthalpies by 0.06 eV per atom and volumes by 1.7% on average. Its competing phases and elements may have used any of our builds. Put on one zero, their energies agreed within 0.13 meV per atom in nine of ten, but about one magnetic run in fifty ended in another state."}}, "run_times": {"relaxation_and_ground_state": ["The learned potential PET-MAD, first guess at the structure, which DFT may not use (8 atoms): 10 s on 4 vCPUs (AMD EPYC).", "r²SCAN+rVV10 single point, 6 runs (8 atoms, spin-polarised): from 49 s (60 k-points, light settings) to 64 s (36 k-points) on 4 vCPUs (Intel Xeon), summing to 5.6 min.", "r²SCAN+rVV10 single point, 10 runs (spin-polarised): from 11 s (16 atoms, 24 k-points, light settings) to 88 s (16 atoms, 80 k-points) on 16 vCPUs, summing to 6.7 min.", "r²SCAN+rVV10 relaxation (8 atoms, 72 k-points, spin-polarised, 6 steps): 56 s on 16 vCPUs (AMD EPYC).", "r²SCAN+rVV10 single point (8 atoms, 50 k-points, light settings): 15 s on 4 vCPUs (Intel Xeon).", "r²SCAN+rVV10 single point with band energies, 2 runs (16 atoms, 80 k-points, spin-polarised): 43 s (bands at 36 k-points) and 2.8 min (bands at 113 k-points) on 16 vCPUs.", "Together these used 3.4 vCPU-hours."]}}